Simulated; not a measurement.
{"formula": "Ag2CoGaF7", "space_group": "Imma", "property": "orbital make-up of the electronic states", "method": {"name": "r²SCAN+U (U = 2.3 eV on Co), with Löwdin's projections of the states", "program": "our DFT code", "known_error": "In our tests on eleven compounds of Cr to Ni, VASP's U, which acts on other orbitals than our DFT code's, gave the d states 1 to 9 points more of the valence edge, in one made the lowest empty state another band's, and moved the d states' centre up by up to 0.4 eV and the anion's p down by up to 0.6 in the five where those were compared, while another choice of orbitals often changes a share by 10 to 60% of itself."}, "notes": ["Our DFT code projects the states on free atoms' orbitals, made orthogonal by Löwdin's method, and our own script averages over energy, so counts and shares are approximate.", "A shell's centre is the mean energy of the middle 80% of its filled states, over all its element's atoms, and its marks are the means around their 10% and 90% points. Its count includes its share of the bonds, so a formally empty shell has one too.", "What a shell has below the lowest energy that is counted, as in the 2s bands of N, O and F, is left out, so its count can be short.", "Energies are from the valence-band top, and states are counted down to −12 eV, or −17 for Ga 4s. A shell may have gaps between its marks, so its centre is a mean and needn't be a level. Weight in a distant band can pull a mark far out, and the centre too.", "The U lowers the filled states of the shell that it acts on and raises the empty ones, so these figures depend on its size.", "The shares of the highest filled and the lowest empty state are means over any states that are degenerate with them. Those within 0.3 eV can differ, since a flatter band nearby can outweigh that state.", "The remaining notes are on the crystal's structure and ground state.", "In our tests on five chlorides and bromides, the gap in r²SCAN with a U was up to 1.5 eV too narrow. We have tested no fluoride, whose gap may be several eV too narrow.", "r²SCAN+U can choose the wrong magnetic order, or give one to a crystal that really has none."], "caution": "Some of these results are doubtful; see the notes after them.", "values": {"filled_shells": {"Ag 4d": {"electrons_per_atom": 10.0, "centre_eV": -1.11, "lower_mark_eV": -2.5, "upper_mark_eV": -0.5}, "Co 3d": {"electrons_per_atom": 7.1, "centre_eV": -2.2, "lower_mark_eV": -5.5, "upper_mark_eV": -0.2}, "Ga 4s": {"electrons_per_atom": 0.4, "centre_eV": -7.78, "lower_mark_eV": -8.0, "upper_mark_eV": -6.0}, "Ga 4p": {"electrons_per_atom": 0.5, "centre_eV": -5.7, "lower_mark_eV": -6.5, "upper_mark_eV": -3.4}, "F 2p": {"electrons_per_atom": 5.7, "centre_eV": -4.36, "lower_mark_eV": -6.2, "upper_mark_eV": -2.6}}, "shares_within_0.3_eV_of_the_valence_band_top_percent": {"Co 3d": 47, "Ag 4d": 36, "F 2p": 15, "the rest": 1}, "shares_within_0.3_eV_of_the_conduction_band_bottom_percent": {"Ga 4s": 7, "F 2p": 4, "Ga 4p": 1, "Ag 4d": 1, "the rest": 88}, "shares_of_the_highest_filled_state_percent": {"Co 3d": 60, "Ag 4d": 20, "F 2p": 19, "the rest": 1}, "shares_of_the_lowest_empty_state_percent": {"Ga 4s": 7, "F 2p": 1, "Ag 4d": 1, "the rest": 91}}, "structure": {"cell": {"a": 7.3, "b": 10.249, "c": 7.751}, "sites": [["Ag", "4a", 0, 0, 0], ["Ag", "4c", 0.25, 0.25, 0.25], ["Co", "4d", 0.25, 0.25, 0.75], ["Ga", "4b", 0, 0, 0.5], ["F", "4e", 0, 0.25, 0.8539], ["F", "8h", 0, 0.0867, 0.2812], ["F", "16j", 0.1879, 0.1155, 0.5651]], "relaxed_in": "r²SCAN+U (U = 2.3 eV on Co)", "starting_structure": "a calculated one from the Materials Cloud three-dimensional crystals database, as copied in the data set Massive Atomic Diversity"}, "ground_state": {"method": "r²SCAN+U", "program": "our DFT code", "energy_above_hull_meV_per_atom": 9, "magnetic_order": "antiferromagnetic"}, "notes_on_the_results": {"notes": ["The rest of the states lies in shells that aren't named, such as most elements' outer s, or in no orbital, as between the atoms. At the conduction-band bottom it is so large that the named shells are a poor description. Most metals' empty p shells aren't projected on, so their neighbours' counts and shares take in part of that weight.", "The remaining notes are on the crystal's structure and ground state.", "The electrons with a U may settle in several states, and this is the lowest that a search found in this cell."]}, "run_times": {"this_property": ["Our DFT code, r²SCAN+U single point with density of states (22 atoms, 5×5×5 k-mesh, 10×10×10 k-mesh for the density of states, spin-polarised): 1.8 min on 16 vCPUs (AMD EPYC)."]}}